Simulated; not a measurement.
{"property": "XPS core-level shifts at a defect", "host": "Hf₀.₅Zr₀.₅O₂ in hafnia's polar orthorhombic form, with Hf and Zr in alternate (001) planes", "formula": "HfZrO4", "space_group": "Pc", "defect": "Si on a site of Hf next to Sr on a site of Hf", "symbol": "Si_Hf–Sr_Hf(-2)", "charge": -2, "series": ["Core-level shifts of Sr in Hf₀.₅Zr₀.₅O₂ in hafnia's polar orthorhombic form, with Hf and Zr in alternate (001) planes", "Core-level shifts of Si in Hf₀.₅Zr₀.₅O₂ in hafnia's polar orthorhombic form, with Hf and Zr in alternate (001) planes", "Core-level shifts of the host's atoms around a guest on a site of Hf next to Sr on a site of Hf in Hf₀.₅Zr₀.₅O₂ in hafnia's polar orthorhombic form, with Hf and Zr in alternate (001) planes"], "method": "Every value is calculated by DFT, and not measured, in the plane-wave PAW program VASP 6.6.1. The cell has 144 sites, on a lattice from r²SCAN in our DFT code, with one mean-value k-point, a cutoff of 410 eV and the PAW files Hf_sv_GW, O, Si_GW, Sr_sv and Zr_sv. The start is the lowest state of this charge in an earlier search of many sites, shapes and spins, in r²SCAN and HSE06. Its relaxation is in the meta-GGA r²SCAN, as a closed shell. That state's bonds, charges and core levels are used to choose at most three atoms, within 5.5 Å of the defect. On that structure, r²SCAN, the screened hybrid HSE06 and the GGA PBEsol give each one's binding energy as the difference of two total energies (ΔSCF), without and with a whole core hole. Its electron leaves the cell, the valence electrons relax, and the atoms and the other core electrons are held. The hole has no spin, and there is no spin–orbit coupling. Such an energy holds a constant of the PAW file, so only its shift is given, from a reference in the same supercell. Our own code aligns each cell with the perfect one by its far atoms' core levels, and takes out the potential of a charged defect's images, as Kumagai and Oba's point charges (Phys. Rev. B 89, 195205) in the crystal's calculated static permittivity. Bader charges are from critic2, with the smooth valence density summed in the whole density's basins, so they can differ from all-electron ones. The warm-ups start from neutral atoms' density, which in a charged cell draws a harmless warning from VASP's mixer (BRMIX).", "definitions": "A positive shift is to a higher binding energy. It's that between two peaks of one sample, with one Fermi level, in the limit of few defects. A defect that moves the Fermi level also moves all the peaks together, which isn't counted. A charged defect's own potential is counted, with no screening by free carriers or by a nearby defect of the other sign. The initial-state part is from the Kohn–Sham core level in the ground state, and the screening part is the rest, which is negative where the electrons screen the hole better than at the reference. The final state is the one that an SCF with a closed shell reached, and there are no satellites, widths or intensities. Few atoms lie beside a dilute defect, so a shift doesn't show that its peak could be seen. A small v is a vacancy.", "lab_check": "This method missed its lab check, whose mark was a mean miss of 25%. On 36 shifts of a host's atom with one or two known bonds changed, r²SCAN's mean miss was 0.63 eV, or 56% of the measured shifts' mean size (59% in HSE06 and 52% in PBEsol). Of the 34 that were measured at 0.3 eV or more, it gave 33 the right sign and 1 almost no shift, but it gave the smaller shift of Si–H in silicon the wrong sign. All are lines of O, C, Si, Ge or As, so no metal's line was checked, and none was measured at a lone defect in a bulk crystal. They are of the same bond at a surface, at an interface or in a film, where its strain, screening and charge differ. Our shift was too large in 13 of the 14 where our defect was charged (mostly O–H), and too small in 15 of the 22 where it was neutral. On 6 shifts between two forms of a guest, mostly in heavily doped or implanted samples, r²SCAN's mean miss was 2.55 eV (89%), with every sign right. Most of that miss is from two shifts in SiO₂ between forms of opposite charge, which it made about 2.5 times too large.", "known_error": "In our tests in r²SCAN, a cell about twice as large moved 35 shifts at 16 charged defects by a mean 0.02 eV (1.5% of their mean size) and at most 0.08, and 12 shifts at 6 neutral ones by a mean 0.04 eV (6%) and at most 0.15, at a deep defect in silicon. A cutoff of 600 eV with harder PAW files for the light elements moved 20 shifts by a mean 0.01 eV (0.7%). Like atoms' core levels in the perfect cells differ by up to 0.04 eV, and mostly by under 0.01, so a shift of under 0.1 eV means little. Searching 61 defects again, with three times the random moves, found a lower state at 7 of their 183 stable charges (4%).", "notes": ["In our tests on a few gas molecules, the frozen core of this PAW file for Si made Si 2p shifts about 10% larger than all-electron ΔSCF's in PySCF with bonds to F or Cl, and about 20% with bonds to O."], "lines": [{"line": "Sr 3d", "atom": "Sr1", "which": "the defect's own Sr", "neighbours_in_r²SCAN": "8 O at 2.35 to 3.02 Å", "Bader_charge_in_r²SCAN_e": 1.59, "against": "the line of Sr_Hf(-2) in the same crystal", "shift_eV": {"r²SCAN": 0.58, "HSE06": 0.6, "PBEsol": 0.54}, "agreement_between_methods": "The three methods agree on the sign. They span 0.06 eV, or 10% of their mean size.", "parts_in_r²SCAN_eV": {"initial_state": 0.57, "screening": 0.01}, "alignment_and_images_included_in_r²SCAN_eV": -0.04, "reference_sites_in_r²SCAN": [{"neighbours": "8 O at 2.26 to 3.09 Å", "Bader_charge_e": 1.58}]}, {"line": "Si 2p", "atom": "Si2", "which": "the defect's own Si", "neighbours_in_r²SCAN": "4 O at 1.66 to 1.72 Å", "Bader_charge_in_r²SCAN_e": 3.16, "against": "the line of Si_Hf(0) in the same crystal", "shift_eV": {"r²SCAN": -0.42, "HSE06": -0.45, "PBEsol": -0.41}, "agreement_between_methods": "The three methods agree on the sign. They span 0.04 eV, or 9% of their mean size.", "parts_in_r²SCAN_eV": {"initial_state": -0.33, "screening": -0.09}, "alignment_and_images_included_in_r²SCAN_eV": -0.31, "reference_sites_in_r²SCAN": [{"neighbours": "4 O at 1.62 to 1.71 Å and 1 Zr at 2.93 Å", "Bader_charge_e": 3.17}]}, {"line": "O 1s", "atom": "O3", "which": "the O whose bonds the defect changes most, or one of several such, which is on or near a site of its own, 1.7 Å from the nearest part of the defect", "neighbours_in_r²SCAN": "1 Si at 1.66 Å, 1 Zr at 2.16 Å and 1 Sr at 2.46 Å", "Bader_charge_in_r²SCAN_e": -1.52, "against": "the line of O on the same kind of site in the perfect crystal", "shift_eV": {"r²SCAN": 0.16, "HSE06": 0.14, "PBEsol": 0.13}, "shift_from_the_mean_line_of_all_its_sites_eV": {"r²SCAN": -0.06, "HSE06": -0.1, "PBEsol": -0.1}, "agreement_between_methods": "The three methods agree on the sign. They span 0.03 eV, or 21% of their mean size.", "parts_in_r²SCAN_eV": {"initial_state": -0.22, "screening": 0.38}, "alignment_and_images_included_in_r²SCAN_eV": -0.37, "reference_sites_in_r²SCAN": [{"share": 0.25, "neighbours": "2 Hf at 2.12 to 2.24 Å and 2 Zr at 2.15 to 2.26 Å", "Bader_charge_e": -1.34, "shift_from_the_mean_eV": 0.21}, {"share": 0.25, "neighbours": "2 Hf at 2.13 to 2.25 Å and 2 Zr at 2.13 to 2.26 Å", "Bader_charge_e": -1.34, "shift_from_the_mean_eV": 0.23}, {"is_this_atom's": true, "share": 0.25, "neighbours": "2 Hf at 2.04 to 2.13 Å and 1 Zr at 2.17 Å", "Bader_charge_e": -1.32, "shift_from_the_mean_eV": -0.22}, {"share": 0.25, "neighbours": "2 Zr at 2.04 to 2.16 Å and 1 Hf at 2.13 Å", "Bader_charge_e": -1.32, "shift_from_the_mean_eV": -0.22}]}], "structure_in_r²SCAN": {"shape": "One Sr lies on a 7-fold site of Hf, with 8 O at 2.35 to 3.02 Å. One Si lies 0.55 Å from a 7-fold site of Hf, with 4 O at 1.66 to 1.72 Å. Those two atoms are 3.33 Å apart.", "largest_force_eV_per_Å": 0.03, "triplet_above_the_closed_shell_at_this_structure_and_k_point_eV": 4.45, "nearest_and_most_shifted_atoms": {"columns": "atom, x, y and z (Å from the defect's middle), Bader charge (e), and initial-state shift (eV; O 1s, Si 2p and Sr 3d) from its own site in the perfect crystal, or for one of the defect's own atoms from its reference", "rows": ["Sr1 1.288 -1.043 -0.178 +1.59 +0.57", "Si2 -1.287 1.043 0.179 +3.16 -0.33", "O3 0.068 1.010 -0.778 -1.52 -0.22", "O4 -2.106 -0.151 -0.640 -1.51 +0.18", "O5 -0.676 0.410 1.602 -1.52 +0.35", "O6 -2.345 2.212 0.861 -1.50 +0.15", "O7 -0.107 -2.330 1.207 -1.33 -0.61", "O8 3.315 -0.129 -0.969 -1.31 -0.71", "O9 2.006 -0.175 1.949 -1.31 -0.64", "O10 -0.302 -2.329 -1.495 -1.33 -0.42", "O11 2.602 -2.715 -1.520 -1.35 -0.72", "O12 2.719 -2.662 1.159 -1.33 -0.58", "O13 0.120 2.934 1.174 -1.32 -0.64", "O14 -2.887 2.611 -1.555 -1.29 -0.60", "O15 -3.335 -0.306 1.733 -1.32 -0.13", "O16 0.098 3.307 -1.637 -1.28 -1.07"]}, "references": {"Si_Hf(0)": "One Si lies between the sites, with 4 O at 1.62 to 1.71 Å and 1 Zr at 2.93 Å. A 7-fold site of Hf is empty, 1.30 Å from the Si.", "Sr_Hf(-2)": "One Sr lies on a 7-fold site of Hf, with 8 O at 2.26 to 3.09 Å."}, "primitive_cell_Å": ["0.0000 5.0511 0.0000", "-0.0077 0.0000 5.0781", "5.2654 0.0000 -0.0080"], "supercell_matrix": [[-2, 1, -1], [1, -2, -1], [-1, -2, 1]], "nearest_image_Å": 12.5}, "run_times": ["r²SCAN relaxation in VASP, with core levels and a triplet's single point, 3 runs (144 atoms): 950 to 1,385 s each on 16 vCPUs (AMD EPYC).", "r²SCAN relaxation of the perfect cell in VASP, with core levels (144 atoms): 748 s on 16 vCPUs (AMD EPYC).", "r²SCAN single point in VASP, and its Bader charges in critic2, 4 runs (144 atoms): 155 to 295 s each on 16 vCPUs (AMD EPYC, Intel Xeon).", "r²SCAN single points without a core hole and with each, in VASP, from a semilocal warm-up, 4 runs (144 atoms): 310 to 1,384 s each on 16 vCPUs (AMD EPYC, Intel Xeon).", "HSE06 single point without a core hole, in VASP, from a semilocal warm-up, 4 runs (144 atoms): 1,209 to 1,700 s each on 16 vCPUs (AMD EPYC, Intel Xeon).", "HSE06 single point with a core hole, in VASP, from a semilocal warm-up, 9 runs (144 atoms): 953 to 1,686 s each on 16 vCPUs (AMD EPYC, Intel Xeon).", "PBEsol single points without a core hole and with each, in VASP, from a semilocal warm-up, 4 runs (144 atoms): 263 to 554 s each on 16 vCPUs (AMD EPYC, Intel Xeon).", "PBEsol single point without a core hole, in VASP, from a semilocal warm-up (144 atoms): 122 s on 16 vCPUs (AMD EPYC)."]}